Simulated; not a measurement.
{"formula": "Pu2Ti2O5Te2", "space_group": "I4/mmm", "property": "magnetic ground state among collinear orders", "method": {"name": "r²SCAN+rVV10", "program": "dft", "known_error": "On compounds of Ce, Yb and the actinides in our tests, it told rightly whether a magnet has a net moment or is an antiferromagnet in 29 of 41, and gave moments to 30 of 43 that have no magnetic order."}, "notes": ["The moments are spins alone, and a site's is that within a sphere whose radius is about 0.4 of its atom's shortest bond.", "The values with spin–orbit coupling rest on a further run, with no atom moved and the spins started along c. All the others leave it out. A small change in an actinide's spin doesn't show that the coupling matters little.", "The polarisation is averaged over about 0.1 eV.", "A partly filled 5f shell has several states in r²SCAN, and a calculation can end in one that is up to 0.1 eV per atom above the lowest, with another gap and another ranking of the magnetic orders.", "The moments on plutonium are the spins alone, without the orbital moment, which opposes the spin and is usually as large or larger. The real moments on plutonium, and their order, may be quite different, or they may vanish. With five 5f electrons plutonium's real moment is about 1 μB at most, and with six it is zero, so a larger spin here doesn't mean a larger real moment.", "Without a U, r²SCAN+rVV10 can turn an insulating oxide or halide with moments into a metal.", "r²SCAN+rVV10 can give a metal moments that are too large, or that the real one lacks, and can choose the wrong order."], "caution": "Some of these results are doubtful; see the notes after them.", "values": {"magnetic_order": "ferromagnetic", "kind_of_order_is_decided_in_this_method": false, "net_moment_μB_per_formula_unit": 10.0, "magnetisation_T": 0.59, "site_moments_μB": {"Pu": 4.31, "Ti": 0.17, "Te": -0.13}, "spin_polarisation_at_fermi_level_percent": 91, "whole_band_gap_of_the_insulating_spin_eV": 0.3, "with_spin_orbit": {"sizes_of_spin_moments_μB": {"Pu": 4.13, "Ti": 0.2}, "net_spin_moment_μB_per_formula_unit": 9.78}, "without_it_on_the_same_k_points": {"sizes_of_spin_moments_μB": {"Pu": 4.31, "Ti": 0.17}, "net_spin_moment_μB_per_formula_unit": 10.0}, "list_of_orders": [{"order": "parallel spins", "energy_meV_per_magnetic_atom": 0}, {"order": "spins opposed in none of the Pu–Pu pairs at 3.92 Å, none at 6.23 Å and all at 7.20 Å", "energy_meV_per_magnetic_atom": 0.5}, {"order": "spins opposed in none of the Pu–Pu pairs at 3.92 Å, all at 6.23 Å and none at 7.20 Å", "energy_meV_per_magnetic_atom": 2.7}, {"order": "spins opposed in none of the Pu–Pu pairs at 3.92 Å, all at 6.23 Å and all at 7.20 Å", "energy_meV_per_magnetic_atom": 3.1}, {"order": "spins opposed in all of the Pu–Pu pairs at 3.92 Å, half at 6.23 Å and all at 7.20 Å", "energy_meV_per_magnetic_atom": 66}]}, "structure": {"cell": {"a": 3.917, "c": 25.553}, "sites": [["Pu", "4e", 0, 0, 0.3591], ["Ti", "4e", 0, 0, 0.0703], ["O", "2a", 0, 0, 0], ["O", "8g", 0, 0.5, 0.0857], ["Te", "4e", 0, 0, 0.1983]], "relaxed_in": "r²SCAN+rVV10", "starting_structure": "a calculated one from the Alexandria database"}, "ground_state": {"method": "r²SCAN+rVV10", "program": "dft", "energy_above_hull_meV_per_atom": 34}, "notes_on_the_results": {"notes": ["By their coarse meshes of k-points, the list's energies can be several meV off.", "The magnetic order is undecided, since the lowest states are too close to rank with confidence. One of them has opposed spins and no net moment, and the values are for another. The pairs that O bridges at over 140° are Ti–O–Ti at 3.59 Å (180°) and 3.92 Å (157°).", "This is the lowest state found from 18 collinear starts. The list's distances and energies, per Pu, are from rougher runs with fewer k-points, on the structure relaxed from parallel spins. With the full k-points, and relaxed only where that promised a gain, the best other state lies 0.5 meV per Pu higher. The list leaves out further states, from +43 up.", "It is a half-metal, with its gap in the minority spin. The polarisation's average reaches an edge of that gap, so the polarisation isn't a half-metal's 100% in the other spin, and the crystal may only be near one. r²SCAN puts the filled 5f levels of plutonium too high and the empty ones too low, which can close a gap, and then makes its magnetic order and spin polarisation unreliable.", "Spin–orbit coupling takes the ground state's density of states at the Fermi level from 0.09 to 0.36 per eV per atom."]}}